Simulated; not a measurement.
{"formula": "NdNi2Ge2", "space_group": "I4/mmm", "property": "phonon spectrum", "method": {"name": "harmonic phonons by finite displacements in r²SCAN", "program": "Our DFT code for the forces and phonopy 4.13 for the interpolation, with our own scripts for the force constants and sums", "known_error": "In our tests on crystals that r²SCAN makes metals without moments, the entropy at 298 K was typically 2% from the measured one and at worst 13% too low (13 crystals), the highest optical frequency at Γ, without any longitudinal shift, typically 4% and at worst 14% (14), and the zone's boundary wasn't tested."}, "notes": ["The force constants are from frozen waves at 10 distinct wavevectors, on a superlattice that is at least 11 Å across.", "The electrons are smeared by 0.15 eV, which weakens any anomaly that comes from the Fermi surface.", "The sums over the modes are given whether or not the crystal survives to each temperature, and leave out anharmonicity, thermal expansion and the electrons' part.", "The sums also lack the part of the 4f electrons that are held in the core.", "The k-points can move a metal's low modes far: in our tests a denser mesh raised one by half in one metal, and made a large imaginary one real in another.", "An instability that the Fermi surface causes between the calculated wavevectors could be missed, as could a weak one to a uniform strain.", "The Debye temperature is that of a Debye spectrum with the same mean frequency, and can lie far from the usual one, which rests on the sound waves.", "The dispersion's lines are in the reciprocal axes of the conventional cell, and run from Γ up to the wave that doubles the primitive cell. A point with * is interpolated, which is least sure for the lowest branches, and can make a real mode imaginary.", "Wavevectors q are in the reciprocal axes of the conventional cell.", "Our tests of these vibrations against measurement had no crystal with a partly filled 4f shell in the core.", "The remaining notes are on the crystal's structure and ground state.", "Nd is calculated as trivalent, with its 4f electrons held in the core, so their moment and levels are left out. Its PAW file is pslibrary's, regenerated with an added f projector that was set by agreement with VASP."], "structure": {"cell": {"a": 4.118, "c": 9.827}, "sites": [["Nd", "2a", 0, 0, 0], ["Ni", "4d", 0, 0.5, 0.25], ["Ge", "4e", 0, 0, 0.3669]], "relaxed_in": "r²SCAN", "starting_structure": "a calculated one from the Materials Project"}, "values": {"has_imaginary_modes": false, "highest_frequency_cm-1": 250, "optical_frequencies_at_gamma_cm-1": [61, 61, 128, 130, 130, 170, 209, 225, 246, 246, 247, 247], "frequencies_at_zone_boundary_cm-1": {"q = (1/2, 0, 1/2)": [46, 48, 87, 92, 105, 115, 140, 146, 149, 215, 223, 225, 230, 242, 242], "q = (0, 0, 1)": [57, 57, 91, 91, 97, 107, 107, 140, 169, 172, 227, 245, 245, 249, 249], "q = (1/2, 1/2, 0)": [80, 104, 105, 107, 117, 124, 136, 184, 185, 205, 210, 230, 231, 232, 237]}, "dispersion_cm-1": {"(ζ, 0, 0)": {"ζ = 0": [0, 0, 0, 61, 61, 128, 130, 130, 170, 209, 225, 246, 246, 247, 247], "ζ = 1/4*": [38, 51, 56, 93, 102, 119, 120, 123, 169, 207, 221, 240, 242, 244, 246], "ζ = 1/2": [44, 52, 89, 95, 103, 115, 139, 147, 152, 218, 222, 223, 229, 241, 243], "ζ = 3/4*": [49, 76, 77, 90, 102, 110, 113, 148, 167, 185, 225, 234, 243, 245, 246], "ζ = 1": [57, 57, 91, 91, 97, 107, 107, 140, 169, 172, 227, 245, 245, 249, 249]}, "(ζ, ζ, 0)": {"ζ = 0": [0, 0, 0, 61, 61, 128, 130, 130, 170, 209, 225, 246, 246, 247, 247], "ζ = 1/8*": [36, 43, 61, 68, 81, 122, 123, 130, 171, 206, 223, 243, 245, 245, 247], "ζ = 1/4": [69, 77, 99, 100, 105, 114, 120, 127, 176, 199, 219, 238, 238, 242, 245], "ζ = 3/8*": [84, 97, 100, 106, 121, 123, 134, 149, 182, 202, 222, 224, 233, 239, 240], "ζ = 1/2": [80, 104, 105, 107, 117, 124, 136, 184, 185, 205, 210, 230, 231, 232, 237]}, "(0, 0, ζ)": {"ζ = 0": [0, 0, 0, 61, 61, 128, 130, 130, 170, 209, 225, 246, 246, 247, 247], "ζ = 1/4*": [21, 21, 38, 65, 65, 127, 128, 128, 170, 204, 225, 246, 246, 248, 248], "ζ = 1/2": [40, 40, 73, 74, 74, 122, 122, 125, 171, 193, 224, 245, 245, 249, 249], "ζ = 3/4*": [53, 53, 84, 84, 93, 113, 113, 130, 172, 178, 226, 245, 245, 250, 250], "ζ = 1": [57, 57, 91, 91, 97, 107, 107, 140, 169, 172, 227, 245, 245, 249, 249]}}, "density_of_states": {"bin_width_cm-1": 20, "percent_of_modes": [0, 1, 5, 7, 9, 17, 10, 5, 6, 2, 6, 18, 14]}, "mean_frequency_cm-1": 157, "mean_frequency_by_element_cm-1": {"Nd": 109, "Ni": 162, "Ge": 176}, "debye_temperature_of_the_mean_frequency_K": 301, "widest_gap_cm-1": 0, "zero_point_energy_meV_per_atom": 29.2, "vibrational_free_energy_meV_per_atom": {"50 K": 29, "100 K": 24, "200 K": 4, "298 K": -27, "600 K": -167, "1000 K": -411}, "vibrational_entropy_J_per_K_mol_atoms": {"50 K": 3.9, "100 K": 12.3, "200 K": 26.0, "298 K": 35.1, "600 K": 52.1, "1000 K": 64.7}, "isochoric_heat_capacity_J_per_K_mol_atoms": {"50 K": 7.9, "100 K": 16.5, "200 K": 22.1, "298 K": 23.6, "600 K": 24.6, "1000 K": 24.8}, "isochoric_specific_heat_at_298_K_J_per_g_K": 0.29, "mean_on_site_force_constant_N_per_m": {"Nd": 107, "Ni": 106, "Ge": 152}, "rms_displacement_along_one_axis_at_298_K_Å": {"Nd": 0.076, "Ni": 0.101, "Ge": 0.087}, "rms_displacement_along_one_axis_at_0_K_Å": {"Nd": 0.034, "Ni": 0.047, "Ge": 0.041}, "rms_displacement_by_axis_at_298_K_Å": {"Nd": {"c": 0.083, "perpendicular to c": 0.072}, "Ni": {"c": 0.084, "perpendicular to c": 0.109}, "Ge": {"c": 0.087, "perpendicular to c": 0.088}}}, "ground_state": {"method": "r²SCAN", "program": "our DFT code", "energy_above_hull_meV_per_atom": 0, "magnetic_order_without_4f_moments": "none"}, "notes_on_the_results": {"notes": ["The zone's boundary is listed only where a wave doubles the cell. The softest mode there has 61% of its kinetic energy on Ni and 39% on Ge, and moves the atoms mostly perpendicular to c. Ni moves furthest.", "The spectrum has no gap wider than 6 cm⁻¹."]}, "run_times": {"this_property": ["Our DFT code, r²SCAN single point (5 atoms, 1,152 k-points): 25 s on 4 vCPUs (Intel Xeon).", "Our DFT code, r²SCAN single point, 35 runs: from 13 s (5 atoms, 1,152 k-points) to 6.9 min (20 atoms, 288 k-points) on 16 vCPUs, summing to 64 min.", "phonopy, phonon spectrum and thermal properties from given force constants (5 atoms): 1 s on 4 vCPUs (AMD EPYC).", "phonopy, phonon density of states from given force constants (5 atoms): 1 s on 4 vCPUs (AMD EPYC).", "phonopy, phonon dispersion from given force constants (5 atoms): 1 s on 4 vCPUs (AMD EPYC).", "Together these used 17 vCPU-hours."]}}